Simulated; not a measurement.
{"material": "amorphous Ta₆₁Mg₃₉ oxide", "family": "amorphous high-κ oxides", "design": {"base": "Ta", "second": "Mg", "second_percent": 39, "third": null, "third_percent": 0, "fourth": null, "fourth_percent": 0, "nitrogen": 0}, "nominal_atomic_percent": {"Mg": 13.38, "O": 65.69, "Ta": 20.93}, "method": "One cell of this glass, which learned potentials quenched from the melt and DFT then relaxed. One cell's values scatter about the glass's. Springs kept the hot anions from pairing. So fast a quench leaves more disorder than a real glass has, and the composition may really crystallise or unmix. VASP then calculated the cells in r²SCAN+rVV10 at one k-point, without spin. A cell counts as relaxed if no force is over 0.15 eV/Å. A learned potential proposes how the ions follow a strain or a field, and directions in which it slides are pinned. That can leave one cell's modulus a fifth too high. The moduli are Voigt's averages, an upper bound. Neighbours are counted within 1.32 times the cation's usual distance to its three nearest anions, and their means are over the cations. The mean bond length averages each kind of bond's median. The formation energy is from the elements' crystals and molecules, whose runs had their own cutoff and k-meshes, with no correction. The electrons' responses are plain r²SCAN's. The spectrum is of independent electrons on a finer mesh, with the empty bands raised by HSE06's shift. Tauc's line is fitted where α is 30,000 to 200,000 per cm, and no gap is given where it ends well below the cells' lowest transitions. The index is at 633 nm, from ε∞ in a finite field, with that spectrum's dispersion.", "check_against_measurements": {"summary": "Against measurements on dense films and bulk glasses of oxides and oxynitrides, this method's mean error, and its root-mean-square error in a change, were: density 1% low and 5% (45 cases); Young's modulus 18% low and 21% (29 cases); index 1% high and 3% (34 cases); dielectric constant κ 3% low and 37% (76 cases); Tauc gap 13% low and 23% (31 cases, and 1 with no value). Over amorphous materials of all sorts, they were 1% high and 2% for 50 bond lengths, and 1% high and 13% for 53 coordination numbers. No formation energy or thermal conductivity was compared.", "properties": {"density": {"bar": "met", "least_change_taken_as_resolved": "12%"}, "Young's modulus": {"bar": "missed, with an error in a change of 21% (23% among films), against a bar of 11% and 64% for predicting no change", "least_change_taken_as_resolved": "26%"}, "refractive index": {"bar": "missed, with an error in a change of 4.1% among films, against a bar of 3.5% and 19% for predicting no change", "least_change_taken_as_resolved": "7%"}, "dielectric constant κ": {"bar": "missed, with an error in a change of 37% (45% among films), against a bar of 15% and 90% for predicting no change", "least_change_taken_as_resolved": "57%"}, "Tauc gap": {"bar": "missed, with an error in a change of 23%, against a bar of 9% and 39% for predicting no change", "least_change_taken_as_resolved": "26%"}, "mean bond length": {"bar": "missed, with an error in a change of 2.7% among films, against a bar of 2% and 22% for predicting no change", "least_change_taken_as_resolved": "4%"}, "mean coordination number": {"bar": "missed, with an error in a change of 13% (15% among films), against a bar of 10% and 69% for predicting no change", "least_change_taken_as_resolved": "17%"}}}, "atoms_in_the_cell": {"Mg": 13, "O": 63, "Ta": 20}, "density_g_per_cm3": 6.872, "youngs_modulus_gpa": 108.803, "mean_coordination": 5.576, "mean_bond_length_angstrom": 2.0, "formation_energy_ev_per_atom": -3.03, "static_dielectric_constant": 17.575, "refractive_index": 2.0, "tauc_gap_ev": 4.87, "bulk_modulus_gpa": 86.157, "shear_modulus_gpa": 42.187, "electronic_dielectric_constant": 3.86, "hse06_gap_between_levels_at_gamma_ev": 4.839, "failures": [], "structure_from_the_learned_potential": {"cubic_cell_side_angstrom": 10.677, "positions_angstrom": {"Mg": [[0.696, 1.289, 0.727], [6.983, 4.286, 5.009], [0.692, 1.714, 8.347], [2.168, 9.275, 2.813], [1.982, 3.383, 2.444], [5.841, 0.962, 0.022], [1.605, 6.045, 4.328], [6.884, 9.12, 9.447], [10.401, 4.162, 0.327], [7.65, 10.267, 2.278], [5.896, 3.609, 8.672], [4.888, 5.019, 2.175], [4.564, 6.275, 9.226]], "O": [[6.774, 6.98, 1.718], [8.65, 7.497, 4.205], [4.257, 7.154, 7.354], [5.496, 0.534, 4.804], [3.961, 4.896, 0.249], [1.047, 1.849, 3.963], [0.329, 4.499, 4.402], [5.691, 1.391, 1.991], [6.019, 7.659, 5.412], [2.457, 2.732, 8.193], [8.258, 4.962, 6.292], [8.484, 1.386, 2.675], [7.531, 2.189, 0.351], [1.103, 7.629, 0.867], [9.328, 2.164, 5.334], [6.229, 2.854, 3.927], [1.366, 0.287, 9.639], [4.09, 4.513, 8.425], [7.758, 3.107, 8.241], [0.756, 0.837, 6.479], [3.656, 9.914, 9.437], [9.103, 9.066, 1.735], [6.422, 5.435, 9.385], [2.34, 2.412, 0.684], [8.235, 7.63, 10.107], [9.661, 9.099, 6.773], [0.677, 7.693, 3.298], [9.542, 0.786, 8.094], [9.419, 6.107, 1.177], [6.421, 9.858, 0.675], [0.487, 7.213, 5.88], [8.395, 3.973, 3.354], [0.048, 8.64, 9.6], [3.344, 7.13, 4.498], [10.478, 3.473, 7.643], [2.808, 5.012, 5.883], [9.463, 10.161, 4.515], [4.108, 6.834, 1.727], [6.713, 4.446, 1.329], [3.512, 9.277, 1.229], [8.849, 4.715, 9.902], [3.218, 0.407, 3.418], [5.269, 4.531, 6.141], [5.213, 2.162, 7.298], [3.617, 10.409, 6.514], [6.163, 8.998, 3.044], [5.841, 5.712, 3.916], [10.164, 2.224, 10.156], [7.509, 0.418, 6.444], [5.492, 7.817, 10.11], [0.045, 3.067, 1.957], [10.104, 6.315, 8.164], [7.168, 0.402, 9.22], [1.378, 9.663, 4.647], [4.803, 2.455, 9.986], [3.379, 2.189, 5.381], [2.876, 7.414, 9.841], [1.859, 8.703, 7.655], [5.673, 9.505, 7.712], [1.514, 4.81, 10.368], [1.148, 10.16, 1.338], [3.875, 3.373, 2.929], [1.99, 5.373, 2.379]], "Ta": [[7.284, 2.732, 2.272], [3.165, 3.349, 9.978], [3.749, 9.013, 7.838], [2.421, 6.174, 0.726], [5.634, 0.473, 6.628], [4.572, 6.372, 5.586], [2.02, 0.711, 5.1], [9.36, 0.495, 6.157], [4.597, 1.731, 3.504], [5.205, 8.398, 1.183], [7.532, 5.813, 0.146], [9.812, 7.852, 0.611], [0.12, 7.982, 7.711], [10.081, 3.11, 3.79], [6.864, 7.386, 3.714], [3.611, 3.593, 6.757], [9.15, 4.636, 7.852], [10.358, 8.413, 4.617], [8.453, 1.772, 9.366], [1.935, 9.392, 10.444]]}}, "structure_relaxed_by_dft": {"cubic_cell_side_angstrom": 10.61, "positions_angstrom": {"Mg": [[0.606, 1.318, 0.764], [6.984, 4.268, 4.983], [0.62, 1.691, 8.288], [2.219, 9.216, 2.851], [1.987, 3.24, 2.538], [5.66, 0.941, 10.61], [1.588, 5.963, 4.378], [6.821, 9.089, 9.305], [10.333, 4.143, 0.347], [7.617, 10.267, 2.208], [5.83, 3.613, 8.625], [4.897, 4.979, 2.146], [4.534, 6.225, 9.167]], "O": [[6.7, 6.93, 1.668], [8.619, 7.38, 4.142], [4.23, 7.052, 7.311], [5.464, 0.622, 4.954], [3.935, 4.962, 0.226], [1.054, 1.754, 3.998], [0.359, 4.391, 4.392], [5.71, 1.289, 2.046], [5.98, 7.653, 5.365], [2.4, 2.713, 8.167], [8.215, 5.033, 6.256], [8.532, 1.401, 2.643], [7.439, 2.019, 0.338], [1.18, 7.624, 0.797], [9.174, 2.11, 5.329], [6.231, 2.84, 3.91], [1.301, 0.365, 9.608], [4.022, 4.507, 8.382], [7.687, 3.132, 8.15], [0.707, 0.778, 6.474], [3.684, 10.07, 9.448], [9.058, 9.072, 1.636], [6.395, 5.424, 9.288], [2.298, 2.403, 0.702], [8.195, 7.613, 9.981], [9.631, 8.978, 6.694], [0.699, 7.598, 3.222], [9.382, 0.686, 8.075], [9.387, 6.105, 1.122], [6.443, 9.809, 0.567], [0.504, 7.077, 5.821], [8.372, 3.94, 3.326], [0.091, 8.651, 9.499], [3.313, 7.083, 4.427], [10.396, 3.411, 7.537], [2.788, 4.999, 5.833], [9.414, 10.045, 4.426], [4.052, 6.841, 1.731], [6.71, 4.383, 1.278], [3.54, 9.271, 1.251], [8.793, 4.672, 9.831], [3.249, 0.332, 3.485], [5.234, 4.512, 6.092], [5.134, 2.21, 7.302], [3.616, 10.396, 6.602], [6.157, 8.98, 2.972], [5.823, 5.673, 3.871], [10.022, 2.234, 10.068], [7.446, 0.184, 6.356], [5.428, 7.788, 10.007], [0.064, 3.015, 1.943], [10.164, 6.239, 8.188], [6.791, 0.555, 8.901], [1.388, 9.534, 4.656], [4.761, 2.54, 9.999], [3.326, 2.202, 5.334], [2.86, 7.661, 9.541], [1.865, 8.751, 7.409], [5.601, 9.284, 7.682], [1.507, 4.827, 10.306], [1.164, 10.135, 1.404], [3.898, 3.327, 2.9], [1.971, 5.254, 2.396]], "Ta": [[7.255, 2.701, 2.249], [3.086, 3.364, 9.923], [3.709, 8.864, 7.991], [2.396, 6.128, 0.851], [5.599, 0.447, 6.805], [4.536, 6.332, 5.541], [2.065, 0.607, 5.193], [9.263, 0.402, 6.09], [4.608, 1.688, 3.575], [5.223, 8.391, 1.164], [7.501, 5.807, 0.12], [9.786, 7.854, 0.532], [0.211, 7.914, 7.637], [10.028, 2.992, 3.791], [6.826, 7.356, 3.7], [3.574, 3.561, 6.724], [9.127, 4.636, 7.791], [10.316, 8.302, 4.561], [8.32, 1.764, 9.25], [1.967, 9.455, 10.415]]}}, "run_times": ["melt and quench on the learned potential PET-MAD-S 1.6 (with VASP's single points, to correct its pressure), 6 runs (96 to 103 atoms): 3,370 to 5,355 s each on 4 vCPUs (AMD EPYC, Intel Xeon).", "r²SCAN+rVV10 relaxation in VASP, 6 runs (96 to 103 atoms): 344 to 2,009 s each on 16 vCPUs (AMD EPYC, Intel Xeon).", "r²SCAN response to a field in VASP, 4 runs (96 to 103 atoms): 780 to 1,807 s each on 16 vCPUs (AMD EPYC, Intel Xeon).", "r²SCAN+rVV10 force constants in VASP, 4 runs (96 to 103 atoms): 432 to 883 s each on 16 vCPUs (AMD EPYC, Intel Xeon).", "r²SCAN+rVV10 elastic constants in VASP, 6 runs (96 to 103 atoms): 702 to 1,763 s each on 16 vCPUs (AMD EPYC, Intel Xeon).", "HSE06 levels in VASP, 4 runs (96 to 103 atoms): 175 to 391 s each on 16 vCPUs (AMD EPYC, Intel Xeon).", "r²SCAN optical spectrum in VASP, 4 runs (96 to 103 atoms): 365 to 618 s each on 16 vCPUs (AMD EPYC, Intel Xeon)."]}